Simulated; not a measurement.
{"formula": "Ag2MnCl6", "space_group": "R-3", "property": "relaxed structure and formation energy", "method": {"name": "r²SCAN+U+rVV10 (U = 1.7 eV on Mn)", "program": "dft", "known_error": "On oxides and halides with a U in our tests, it missed measured formation enthalpies by 0.03 eV per atom and volumes by 2% on average. Its competing phases and elements may have used any of our builds. Put on one zero, their energies agreed within 0.13 meV per atom in nine of ten, but about one magnetic run in fifty ended in another state."}, "notes": ["A learned potential took the relaxation's first steps, and DFT finished it. No distortion of lower symmetry was looked for, except any that an order of spins or orbitals brings, so the crystal may be unstable against one.", "The hull is built from a list of measured and predicted phases of these elements, in the same method. Most of those were relaxed by a learned potential and then loosely by DFT, which in a few left the potential's cell as it was.", "The energies of the metals with a U, and of O₂, F₂ and Cl₂, each have a shift that is fitted to measured formation enthalpies.", "The formation energy is relative to fcc Ag, Mn's fitted energy and Cl₂'s fitted energy.", "In our tests on five chlorides and bromides, the gap in r²SCAN with a U was up to 1.5 eV too narrow.", "r²SCAN+U+rVV10 can choose the wrong magnetic order, or give one to a crystal that really has none."], "caution": "Some of these results are doubtful; see the notes after them.", "values": {"formation_energy_eV_per_atom": -0.833, "energy_above_hull_meV_per_atom": 47, "band_gap_eV": 0.46, "gap_is_direct": false, "least_direct_gap_eV": 0.65, "density_g_per_cm3": 4.11, "volume_Å3_per_atom": 21.71, "magnetic_order": "ferromagnetic", "kind_of_order_is_decided_in_this_method": true, "net_moment_μB_per_formula_unit": 3.0, "dimensions_of_bonding": 2, "is_polar": false, "nearest_neighbours_Å": {"Mn–Cl": 2.3, "Ag–Cl": 2.54}, "neighbours": {"Ag": "6 Cl (3 at 2.54 and 3 at 3.19 Å) [3 more Cl at 3.57 Å]", "Mn": "6 Cl at 2.30 Å [MnCl₆ octahedron]", "Cl": "1 Mn at 2.30 Å and 2 Ag at 2.54 and 3.19 Å"}, "shortest_distances_of_other_pairs_Å": {"Ag–Mn": 3.9}, "lowest_mixture_of_other_formulas": [{"formula": "Ag3Cl5", "space_group": "C2/m", "share_of_atoms": 0.593, "formation_energy_eV_per_atom": -0.551, "structure_is_by_analogy": true}, {"formula": "MnCl3", "space_group": "P-1", "share_of_atoms": 0.296, "formation_energy_eV_per_atom": -1.253, "structure_is_by_analogy": true}, {"formula": "MnCl2", "space_group": "R-3m", "share_of_atoms": 0.111, "formation_energy_eV_per_atom": -1.635, "structure_is_from": "the Materials Project"}], "energy_above_that_mixture_meV_per_atom": 47}, "structure": {"cell": {"a": 6.421, "c": 16.416}, "sites": [["Ag", "6c", 0, 0, 0.2375], ["Mn", "3a", 0, 0, 0], ["Cl", "18f", 0.0506, 0.315, 0.0809]], "relaxed_in": "r²SCAN+U+rVV10 (U = 1.7 eV on Mn)", "before_relaxation": {"source": "a guess, made by putting other elements into another crystal's structure, and relaxing or resizing it with learned potentials", "space_group": "R-3", "cell": {"a": 6.575, "c": 17.315}, "sites": [["Ag", "6c", 0, 0, 0.3122], ["Mn", "3a", 0, 0, 0], ["Cl", "18f", 0.0234, 0.2937, 0.0772]]}}, "notes_on_the_results": {"notes": ["The crystal's relaxation moved far from the starting structure.", "Through its 6 Cl, Ag shares a face with 1 Mn, edges with 3 Ag, and corners with 3 Mn. Through its 6 Cl, Mn shares faces with 2 Ag, and corners with 6 Ag.", "The strongest bonds, judged by their lengths, form layers, and the shortest contact between those is Ag–Cl at 3.19 Å. The longer bonds between the layers would make it count as three-dimensional if all were about 0.1 Å shorter, so calling it layered says little about how firmly the layers hold.", "Occupations of the d shells' natural orbitals, out of 1 for each spin, with U = 1.7 eV on Mn: Mn, majority 1.00 × 3, 0.67 × 2 and minority 0.29 × 2, 0.09 × 3.", "The electrons with a U may settle in several states, and this is the lowest that a search found in this cell.", "The band gap is indirect, from Γ to the zone-boundary point k = (0, 0.5, 1). Both edges of the gap belong to the majority spin. The least direct gap within one spin lies at a point near k = (0.44, −0.22, 0.78). Here k is in the reciprocal axes of the conventional cell."]}, "run_times": {"relaxation_and_ground_state": ["The learned potential PET-OMat, first guess at the structure, which DFT may not use (9 atoms): 11 s on 4 vCPUs (Intel Xeon).", "r²SCAN+U+rVV10 single point, 5 runs (spin-polarised): from 7 s (9 atoms, 3×3×3 k-mesh, light settings) to 20 s (18 atoms, 32 k-points, light settings) on 4 vCPUs (Intel Xeon), summing to 56 s.", "r²SCAN+U+rVV10 single point, 4 runs (spin-polarised): from 9 s (9 atoms, 6×6×6 k-mesh) to 15 s (36 atoms, 16 k-points, light settings) on 16 vCPUs, summing to 44 s.", "r²SCAN+U+rVV10 relaxation, 6 runs (spin-polarised): from 7 s (9 atoms, 98 k-points, 2 steps) to 65 s (36 atoms, 64 k-points, 3 steps) on 16 vCPUs, summing to 3.0 min.", "r²SCAN+U+rVV10 search for the lowest filling of the orbitals (9 atoms, 16 k-points, spin-polarised, light settings): 19 s on 4 vCPUs (Intel Xeon).", "r²SCAN+U+rVV10 single point with band energies, 3 runs (9 atoms, 256 k-points, spin-polarised): from 9 s (bands at 15 k-points) to 17 s (bands at 145 k-points) on 16 vCPUs (AMD EPYC), summing to 36 s.", "Together these used 75 vCPU-minutes."]}}